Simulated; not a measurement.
{"material": "amorphous Si₄₉C₄₀N₁₁ at 2.800 g/cm³", "nominal_atomic_percent": {"C": 40.0, "N": 11.0, "Si": 49.0}, "how_its_cells_were_made": "Learned potentials (NEPs) cooled 6 melts of about 100 atoms (starting temperature 3800 to 4300 K) at 9.1 to 560 K/ps, at the stated density. Of several coolings of each, the amorphous one of lowest energy was annealed by the learned potential PET-MAD. The amorphous ones were 1 from NEP89 and 5 from the NEP fitted to PBEsol. VASP, in r²SCAN+rVV10 without spin, then relaxed each glass's atoms at 0 K. Springs hindered gas molecules from forming while it was hot. The density is an input. So fast a quench leaves far more dangling bonds than a real film has, and the composition may really crystallise or unmix.", "cell": "Number 3 of 6. One cell's values scatter about the glass's.", "atoms_in_the_cell": {"C": 39, "N": 10, "Si": 48}, "structure": {"method": "A learned potential's quench, last relaxed in r²SCAN+rVV10 by our DFT code.", "cubic_cell_side_angstrom": 10.508, "positions_angstrom": {"C": [[10.41, 0.1, 1.53], [1.7, 6.34, 4.46], [7.46, 10.39, 5.45], [4.39, 0.82, 2.56], [9.81, 0.7, 7.19], [8.81, 5.97, 2.1], [6.63, 8.24, 3.39], [5.63, 6.85, 8.95], [8.54, 6.11, 4.99], [5.36, 2.05, 4.78], [5.38, 9.24, 0.66], [0.88, 7.61, 1.48], [8.25, 2.85, 5.59], [9.18, 3.12, 1.11], [8.23, 0.93, 9.88], [10.21, 0.89, 4.37], [0.07, 6.57, 7.19], [6.45, 3.56, 2.65], [8.33, 8.58, 0.88], [8.01, 8.74, 8.15], [8.41, 6.0, 9.63], [0.95, 4.57, 2.57], [6.22, 3.82, 9.83], [10.14, 8.73, 5.08], [3.77, 7.97, 3.0], [1.69, 1.95, 1.64], [2.7, 9.8, 0.21], [3.97, 3.7, 1.04], [1.86, 9.58, 6.98], [6.05, 6.24, 1.35], [2.18, 7.0, 9.06], [0.55, 4.77, 0.0], [5.24, 5.77, 4.6], [0.3, 3.78, 5.59], [7.55, 0.58, 2.45], [9.38, 3.52, 8.33], [10.44, 8.87, 9.29], [3.27, 3.73, 3.61], [9.39, 8.76, 3.71]], "N": [[6.97, 5.03, 7.18], [3.43, 4.62, 9.03], [4.81, 9.44, 8.18], [3.33, 7.52, 6.5], [6.27, 7.79, 6.25], [4.59, 9.8, 5.35], [0.74, 1.12, 9.34], [2.19, 0.27, 4.19], [4.86, 1.49, 9.65], [6.8, 2.13, 7.58]], "Si": [[6.1, 1.69, 2.96], [6.76, 6.16, 5.82], [3.88, 6.34, 9.25], [6.18, 8.26, 7.93], [8.6, 10.49, 3.93], [1.5, 8.27, 10.3], [1.32, 0.6, 0.41], [0.27, 4.58, 7.34], [1.58, 4.43, 4.29], [9.33, 4.35, 9.99], [6.92, 9.37, 1.81], [9.06, 4.25, 4.69], [5.08, 3.9, 4.11], [3.37, 2.39, 2.22], [8.74, 9.75, 6.64], [3.98, 0.62, 4.37], [2.24, 7.01, 2.68], [8.36, 4.13, 2.5], [7.83, 3.51, 7.23], [9.63, 1.68, 8.76], [9.38, 7.37, 8.49], [5.39, 6.95, 3.01], [3.49, 6.85, 4.94], [1.71, 5.1, 9.11], [4.38, 3.32, 9.81], [4.44, 10.24, 9.76], [2.84, 4.83, 2.09], [6.2, 9.07, 5.06], [3.74, 9.23, 6.77], [8.8, 1.26, 1.16], [6.81, 1.64, 5.87], [0.64, 10.29, 8.18], [0.11, 5.88, 1.55], [1.76, 7.61, 7.37], [9.98, 8.86, 1.91], [0.9, 0.9, 3.0], [3.92, 9.59, 1.8], [8.3, 7.22, 3.51], [5.76, 4.37, 1.14], [6.56, 1.96, 9.27], [5.14, 7.39, 0.24], [0.55, 3.38, 1.31], [7.86, 6.73, 0.76], [8.66, 9.53, 9.76], [9.93, 2.02, 5.76], [6.77, 5.41, 8.87], [10.3, 6.92, 5.44], [0.96, 10.06, 5.26]]}}, "density": {"method": "It's an input.", "g_per_cm3": 2.8}, "pressure": {"method": "The static pressure at that density, in r²SCAN+rVV10 by our DFT code.", "known_error": "It was within 1.5 GPa of VASP's in 19 films. It depends on the quench, and isn't a prediction of a deposited film's stress.", "gpa": -7.7}, "thermal_conductivity": {"method": "Calculated by the harmonic theory of Allen and Feldman, in r²SCAN+rVV10 without spin, by our plane-wave PAW DFT code. That relaxed the cell's atoms again at its volume, to 0.003 eV/Å, and found its force constants by perturbation theory, at 500 eV and the k-point (¼, ¼, ¼). They were interpolated to 4×4×4 wavevectors, with the long-ranged forces of the Born charges. A mode's diffusivity sums its couplings to the others by the heat flux, and we gave that sum's delta function a Gaussian's standard deviation of 1.8 meV, which is four spacings of the lower half of the modes. The modes have Bose–Einstein statistics, and the structure is frozen at every temperature. Anharmonicity, the long free paths of sound waves, any electrons' heat and a film's interfaces are left out.", "known_error": "It failed its check, and can read far too low. For 17 films of silicon nitride, silicon and carbon at room temperature, it gave a median 0.7 of the measured value, and 0.4 to 1.0 for eight in ten. It told them apart no better than one constant does. Hydrogenated silicon came out at a third of the measured value, and a bulk diamond-like carbon at under a tenth. Three carbon films read 0.8 to 1.5 at room temperature, and 0.4 to 0.9 at 100 K.", "cautions": ["Some of these results are doubtful; see the notes after them."], "at_300_k_w_per_m_k": 1.46, "along_x_y_and_z_at_300_k_w_per_m_k": [1.42, 1.5, 1.45], "by_temperature_w_per_m_k": {"100 K": 0.549, "150 K": 0.897, "200 K": 1.15, "250 K": 1.33, "300 K": 1.46, "400 K": 1.62, "500 K": 1.71, "600 K": 1.77}, "notes_on_the_results": {"cautions": ["In this cell, halving or doubling the Gaussian changes the value at 300 K by 14%.", "In this cell, halving or doubling the Gaussian changes the value at 100 K by 29%."]}}, "dielectric_response": {"method": "Perturbation theory in r²SCAN+rVV10 by our DFT code, on a shifted 2×2×2 mesh, with the ions' part from the harmonic modes at Γ. One soft mode can dominate that part in a cell.", "known_error": "These weren't checked against measurements, and defect levels in a quenched cell's gap can inflate them. In 16 cells the electronic constant was a median 7% above that of a method in VASP, and the static one 11%.", "electronic_dielectric_constant": 6.81, "static_dielectric_constant": 11.1, "mean_born_charges_e": {"C": -2.6, "N": -2.94, "Si": 2.72}}, "run_times": ["r²SCAN+rVV10 relaxation, perturbation theory with a field and Allen–Feldman sums in our DFT code (97 atoms): 469 s on 16 vCPUs (AMD EPYC)."]}